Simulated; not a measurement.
{"formula": "Na2HPO4", "space_group": "P2_1/c", "property": "effective masses", "method": {"name": "r²SCAN without spin–orbit coupling or phonons, as the bare bands' conductivity masses, averaged over each edge's carriers at 300 K", "program": "The DFT code and BoltzTraP2 26.3.1"}, "notes": ["A carrier's mass is the harmonic mean over directions.", "The distance to the next band is the least at one k-point, among the states within 0.1 eV of the edge.", "A density-of-states mass gives the effective density of states at 300 K, and can lie under the conductivity mass where a band isn't parabolic.", "Coordinates of k are in the reciprocal axes of the conventional cell.", "The remaining notes are on the crystal's structure and ground state.", "The gap in r²SCAN is typically 20 to 30% too narrow, by our tests."], "caution": "Some of these results are doubtful; see the notes after them.", "values": {"electron_mass_mₑ": 0.51, "electron_masses_by_direction_mₑ": {"along b": 0.49, "at 3° from a": 0.51, "at 3° from the normal to the ab plane": 0.54}, "electron_density_of_states_mass_mₑ": 0.51, "effective_density_of_conduction_states_at_300_K_per_cm3": 9e+18, "conduction_bottom_at": "Γ", "distance_to_the_next_conduction_band_eV": 1.32, "hole_mass_mₑ": 16, "hole_masses_by_direction_mₑ": {"along b": 11, "at 2° from the normal to the bc plane": 14, "at 2° from c": 37}, "hole_density_of_states_mass_mₑ": 13, "effective_density_of_valence_states_at_300_K_per_cm3": 1.2e+21, "valence_top_at": "zone-boundary point k = (0.5, 0, 0)", "distance_to_the_next_valence_band_eV": 0.0}, "structure": {"cell": {"a": 5.413, "b": 6.82, "c": 10.891, "beta": 116.14}, "sites": [["Na", "2a", 0, 0, 0], ["Na", "2c", 0, 0, 0.5], ["Na", "4e", 0.3921, 0.2331, 0.3908], ["H", "4e", 0.0439, 0.5054, 0.2642], ["P", "4e", 0.3376, 0.7485, 0.8091], ["O", "4e", 0.2115, 0.577, 0.8547], ["O", "4e", 0.2173, 0.5538, 0.3461], ["O", "4e", 0.2369, 0.7496, 0.655], ["O", "4e", 0.3536, 0.2432, 0.1055]], "relaxed_in": "r²SCAN", "starting_structure": "a calculated one from the Materials Project"}, "ground_state": {"method": "r²SCAN", "program": "dft", "energy_above_hull_meV_per_atom": 0, "magnetic_order": "none"}, "notes_on_the_results": {"on_the_method": {"known_error": "We have no test on bands as narrow as its holes', whose masses depend strongly on the functional, and whose real carriers often hop as small polarons, while in our tests the electrons' masses of 12 semiconductors were 8% off HSE06's."}}, "run_times": {"this_property": ["r²SCAN single point with band energies, 5 runs (32 atoms, 30 k-points): from 7 s (bands at 48 k-points) to 73 s (bands at 320 k-points) on 16 vCPUs, summing to 3.4 min.", "BoltzTraP2, band interpolation and Boltzmann transport (32 atoms, 9 bands, 427 irreducible k-points): 5 s on 4 vCPUs (Intel Xeon).", "Together these used 54 vCPU-minutes."]}}